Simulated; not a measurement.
{"case": "O in place of As at the interface of In₀.₅Al₀.₅As on In₀.₅Ga₀.₅As(001)", "method": "The results below are calculated by density functional theory, and not measured. Each follows the name of its functional. The learned potential PET-MAD relaxed 72 starting structures. From its lowest, undistorted sites, forms found in other regions and displacements of the best, r²SCAN in our DFT code (PAW, 500 eV, Gaussian smearing of 0.1 eV) relaxed 31 to 0.02 eV/Å on a shifted 3×3 k-mesh, and gave the listed sites' values on 7×7. The cell keeps the clean superlattice's size. HSE06, also in our DFT code, ran on the whole cell at r²SCAN's structures. Its value is its difference from r²SCAN on 2×2, added to r²SCAN's. Taking that on 2×2 with another shift instead moves the energies and shifts that are given by up to 0.02 eV. Band edges are the bulk crystal's in the same functional, placed in the cell by the potential at its atoms. A site has spin only where a moment is given, but HSE06 also allows it on the others that have no wide gap. Nothing has spin–orbit coupling.", "check_against_measurements": "Eight partition energies, of B, P and As between Si or Ge and SiGe and of Be and Zn at junctions on GaAs and InP, were compared with values worked out from measured concentrations, after scaling to the measured alloy where that differed. r²SCAN had the preferred side right in all eight and missed them by 0.05 eV (root mean square), and HSE06 by 0.07 eV, against 0.12 eV for guessing no preference. Arsenic was tested only against Ge, and the values on Si are means over two ordered alloys, of which that with 25% Ge gave P no preference. No measurement tested the segregation energies to the interface itself, the shifts, the offsets, any interstitial, any other dopant or host, or any other sort of junction.", "numerical_checks": "In 13 cases at such junctions, r²SCAN single points in VASP came within 0.02 eV of our DFT code's for one segregation energy each and any shift, and a finer k-mesh moved those by up to 0.02 eV. A longer search found no lower site for that energy. In eight more, with Li, Na, Cu, Br, Tl, Pb, Sc and Cd, r²SCAN in VASP came within 0.03 eV.", "limits": "This is one ordered interface at 0 K, with one dopant atom in each cell. It has no steps, dislocations, vacancies, clusters or second phases, which can dominate a real sample, and nothing tests whether so much of the dopant would dissolve.", "interface": "Calculated figures here are r²SCAN's, unless another method is named. The cell is a coherent (001) superlattice of 29 Å of In₀.₅Ga₀.₅As and 29 Å of In₀.₅Al₀.₅As, in the zinc-blende structure, at r²SCAN's lattice constant of In₀.₅Ga₀.₅As (a = 5.890 Å). The In₀.₅Al₀.₅As is stretched by 0.1% in the plane. The In₀.₅Ga₀.₅As is an ordered stand-in for the random alloy, in which every As has two In and two Ga neighbours. Its cations have the CuAu order, along an axis in the interface's plane. The In₀.₅Al₀.₅As is an ordered stand-in for the random alloy, in which every As has two In and two Al neighbours. Its cations have the CuAu order, along an axis in the interface's plane. The two crystals share a plane of As at each interface, which is counted with the crystal below it. The atoms and the period were relaxed in r²SCAN from the ideal lattice's sites. No intermixed or stepped interface was tried, and there are no dislocations.", "definitions": "The segregation energy is that of the cell with O on the lowest site found at the interface, less that with it on the lowest found in one side's interior, both in place of As. It is negative where the dopant prefers the interface, which reaches from about 3.7 Å under the boundary to 3.7 Å over it. The boundary is the height at which In₀.₅Ga₀.₅As, below, meets In₀.₅Al₀.₅As. The energies in sites count from that lowest site at the interface. Every cell is neutral and has one dopant, so in an interior too the dopants form a sheet. Its carriers can pass to the other side, 1 to 2 nm away, so that reference isn't a bulk crystal's at a set Fermi level. The shift is the rise that the dopant gives to the bands of In₀.₅Al₀.₅As against those of In₀.₅Ga₀.₅As, from the electrostatic potential at each side's deep atoms, followed along its slope to the boundary. Only one of the cell's two interfaces is doped. An offset is the edge of In₀.₅Al₀.₅As less that of In₀.₅Ga₀.₅As. It wasn't tried in place of In, Ga or Al or as an interstitial, where it may lie lower.", "warnings": ["There is no value at a lower density, so how far the results are from a lone dopant's is untested."], "dopant_density_in_1e14_per_cm2": 1.44, "segregation_energy_eV": {"from the interior of In₀.₅Ga₀.₅As": {"r2SCAN": -1.0, "HSE06": -1.02}, "from the interior of In₀.₅Al₀.₅As": {"r2SCAN": -0.02, "HSE06": -0.01}}, "band_offset_shift_eV": {"r2SCAN": 0.03, "HSE06": 0.02}, "lowest_site_at_the_interface": {"relaxed_in": "r2SCAN", "place": "the second atomic layer of In₀.₅Al₀.₅As", "sort": "in place of As", "height_over_the_boundary_A": 2.9, "neighbours": "2 Al at 1.77 Å", "replaces_atom": 85, "moved_off_that_site_A": 0.8, "moment_muB": {"r2SCAN": 1.0}}, "partition_energy_eV": {"inside In₀.₅Al₀.₅As less inside In₀.₅Ga₀.₅As": {"r2SCAN": -0.98, "HSE06": -1.0}}, "band_offsets_eV": {"r2SCAN": {"clean": {"valence": -0.21, "conduction": 0.67}, "doped": {"valence": -0.18, "conduction": 0.7}}, "HSE06": {"clean": {"valence": -0.21, "conduction": 0.61}, "doped": {"valence": -0.19, "conduction": 0.63}}}, "sites": [{"relaxed_in": "r2SCAN", "place": "the interior of In₀.₅Ga₀.₅As", "sort": "in place of As", "height_over_the_boundary_A": -14.7, "neighbours": "2 Ga at 2.07 Å and 2 In at 2.43 Å", "replaces_atom": 37, "counts_as_the_interface": false, "energy_eV": {"r2SCAN": 1.05}}, {"relaxed_in": "r2SCAN", "place": "the interior of In₀.₅Ga₀.₅As", "sort": "in place of As", "height_over_the_boundary_A": -14.3, "neighbours": "1 Ga at 1.92 Å and 2 In at 2.18 to 2.23 Å", "replaces_atom": 37, "moved_off_that_site_A": 0.6, "counts_as_the_interface": false, "energy_eV": {"r2SCAN": 1.0, "HSE06": 1.02}}, {"relaxed_in": "r2SCAN", "place": "the seventh atomic layer of In₀.₅Ga₀.₅As", "sort": "in place of As", "height_over_the_boundary_A": -8.4, "neighbours": "1 Ga at 1.92 Å and 2 In at 2.18 to 2.23 Å", "replaces_atom": 53, "moved_off_that_site_A": 0.6, "counts_as_the_interface": false, "energy_eV": {"r2SCAN": 1.0}}, {"relaxed_in": "r2SCAN", "place": "the third atomic layer of In₀.₅Ga₀.₅As", "sort": "in place of As", "height_over_the_boundary_A": -3.3, "neighbours": "1 Ga at 1.92 Å and 2 In at 2.18 to 2.23 Å", "replaces_atom": 69, "moved_off_that_site_A": 0.6, "counts_as_the_interface": true, "energy_eV": {"r2SCAN": 1.04}, "band_offset_shift_eV": {"r2SCAN": null}}, {"relaxed_in": "r2SCAN", "place": "the third atomic layer of In₀.₅Ga₀.₅As", "sort": "in place of As", "height_over_the_boundary_A": -2.9, "neighbours": "2 Ga at 2.06 to 2.07 Å and 2 In at 2.43 Å", "replaces_atom": 69, "counts_as_the_interface": true, "energy_eV": {"r2SCAN": 1.07}, "band_offset_shift_eV": {"r2SCAN": null}}, {"relaxed_in": "r2SCAN", "place": "the third atomic layer of In₀.₅Ga₀.₅As", "sort": "in place of As", "height_over_the_boundary_A": -2.5, "neighbours": "1 Ga at 1.92 Å and 2 In at 2.18 to 2.23 Å", "replaces_atom": 69, "moved_off_that_site_A": 0.6, "counts_as_the_interface": true, "energy_eV": {"r2SCAN": 1.01}, "band_offset_shift_eV": {"r2SCAN": null}}, {"relaxed_in": "r2SCAN", "place": "the first atomic layer of In₀.₅Ga₀.₅As", "sort": "in place of As", "height_over_the_boundary_A": 0.5, "neighbours": "1 Al at 1.78 Å and 2 In at 2.21 to 2.28 Å", "replaces_atom": 77, "moved_off_that_site_A": 0.7, "counts_as_the_interface": true, "energy_eV": {"r2SCAN": 0.45}, "band_offset_shift_eV": {"r2SCAN": null}}, {"relaxed_in": "r2SCAN", "place": "the second atomic layer of In₀.₅Al₀.₅As", "sort": "in place of As", "height_over_the_boundary_A": 2.9, "neighbours": "2 Al at 1.77 Å", "replaces_atom": 85, "moved_off_that_site_A": 0.8, "moment_muB": {"r2SCAN": 1.0}, "counts_as_the_interface": true, "energy_eV": {"r2SCAN": 0.0, "HSE06": 0.0}, "band_offset_shift_eV": {"r2SCAN": 0.03, "HSE06": 0.02}}, {"relaxed_in": "r2SCAN", "place": "the interior of In₀.₅Al₀.₅As", "sort": "in place of As", "height_over_the_boundary_A": 14.7, "neighbours": "2 Al at 1.77 Å", "replaces_atom": 117, "moved_off_that_site_A": 0.8, "moment_muB": {"r2SCAN": 1.0}, "counts_as_the_interface": false, "energy_eV": {"r2SCAN": 0.02, "HSE06": 0.01}}], "change_in_an_electrons_potential_energy": {"about": "In r²SCAN, with the dopant on that lowest site: the median over the other atoms in slices of 4 Å, against the deep atoms of In₀.₅Ga₀.₅As.", "height_over_the_boundary_A": [-26, -22, -18, -14, -10, -6, -2, 1, 6, 10, 14, 18, 22, 26, 29], "eV": [0.0, 0.0, 0.0, 0.0, 0.0, 0.0, 0.01, 0.11, 0.03, 0.02, 0.01, 0.01, 0.01, 0.01, 0.0]}, "why_null": ["For a shift in sites: the doped cell has a partly filled band or bent bands, so that the shift depends on where it's read."], "structures": {"about": "Cartesian positions in Å, both relaxed in r²SCAN. The doped one has the lowest site at the interface, and began from PET-MAD's relaxed structure. Atoms count from 1.", "cell": [[8.3297, 0.0, 0.0], [0.0, 8.3297, 0.0], [0.0, 0.0, 58.8056]], "boundary_z": 28.64, "clean": ["In -0.001 0.000 0.704", "In 4.164 4.165 0.704", "Ga 4.164 0.000 0.711", "Ga -0.001 4.165 0.711", "As 2.163 -0.084 2.178", "As 6.328 4.081 2.178", "As 6.165 0.085 2.178", "As 2.000 4.249 2.178", "In 2.082 2.082 3.646", "In 6.247 6.247 3.646", "Ga 2.082 6.247 3.648", "Ga 6.247 2.082 3.648", "As 4.247 1.999 5.118", "As 0.082 6.164 5.118", "As 4.082 6.330 5.118", "As -0.083 2.166 5.118", "In -0.001 0.000 6.588", "In 4.164 4.165 6.588", "Ga 4.164 0.000 6.588", "Ga -0.001 4.165 6.588", "As 2.165 -0.083 8.059", "As 6.330 4.082 8.059", "As 6.164 0.083 8.059", "As 1.999 4.248 8.059", "In 2.082 2.082 9.529", "In 6.247 6.247 9.529", "Ga 2.082 6.247 9.529", "Ga 6.247 2.082 9.529", "As 4.247 1.999 11.000", "As 0.082 6.164 11.000", "As 4.081 6.330 11.000", "As -0.084 2.165 11.000", "In 0.000 0.000 12.470", "In 4.164 4.165 12.470", "Ga 4.164 0.000 12.470", "Ga -0.001 4.165 12.470", "As 2.165 -0.083 13.941", "As 6.330 4.082 13.941", "As 6.164 0.083 13.941", "As 1.999 4.248 13.941", "In 2.082 2.082 15.411", "In 6.247 6.247 15.411", "Ga 2.082 6.247 15.411", "Ga 6.247 2.082 15.411", "As 4.247 1.999 16.882", "As 0.082 6.164 16.882", "As 4.081 6.330 16.882", "As -0.084 2.165 16.882", "In -0.001 0.000 18.353", "In 4.164 4.165 18.353", "Ga 4.164 0.000 18.352", "Ga -0.001 4.165 18.352", "As 2.165 -0.083 19.823", "As 6.330 4.082 19.823", "As 6.164 0.083 19.823", "As 1.999 4.248 19.823", "In 2.082 2.083 21.294", "In 6.247 6.247 21.294", "Ga 2.082 6.247 21.293", "Ga 6.247 2.082 21.293", "As 4.248 2.000 22.764", "As 0.083 6.165 22.764", "As 4.081 6.330 22.764", "As -0.084 2.165 22.764", "In -0.001 0.000 24.235", "In 4.164 4.165 24.235", "Ga 4.164 0.000 24.233", "Ga -0.001 4.165 24.233", "As 2.166 -0.081 25.704", "As 6.331 4.083 25.704", "As 6.162 0.082 25.704", "As 1.997 4.246 25.704", "In 2.082 2.083 27.178", "In 6.247 6.247 27.178", "Ga 2.082 6.247 27.171", "Ga 6.247 2.082 27.170", "As 4.251 1.997 28.646", "As 0.086 6.162 28.646", "As 4.077 6.333 28.646", "As -0.088 2.168 28.646", "In -0.001 0.000 30.116", "In 4.164 4.165 30.116", "Al 4.164 0.000 30.113", "Al -0.001 4.165 30.113", "As 2.172 -0.088 31.584", "As 6.337 4.077 31.584", "As 6.156 0.088 31.584", "As 1.992 4.253 31.585", "In 2.082 2.082 33.056", "In 6.247 6.247 33.056", "Al 2.082 6.247 33.054", "Al 6.247 2.082 33.054", "As 4.254 1.994 34.525", "As 0.089 6.158 34.525", "As 4.074 6.337 34.525", "As -0.091 2.172 34.525", "In -0.001 0.000 35.995", "In 4.164 4.165 35.995", "Al 4.164 0.000 35.994", "Al -0.001 4.165 35.994", "As 2.171 -0.089 37.464", "As 6.336 4.076 37.464", "As 6.157 0.089 37.465", "As 1.992 4.254 37.465", "In 2.082 2.083 38.934", "In 6.247 6.247 38.934", "Al 2.082 6.248 38.934", "Al 6.247 2.083 38.934", "As 4.254 1.994 40.404", "As 0.089 6.158 40.404", "As 4.075 6.337 40.404", "As -0.090 2.172 40.404", "In -0.001 0.000 41.874", "In 4.164 4.165 41.874", "Al 4.164 0.000 41.874", "Al -0.001 4.165 41.874", "As 2.171 -0.089 43.344", "As 6.336 4.076 43.344", "As 6.157 0.090 43.344", "As 1.993 4.254 43.344", "In 2.082 2.083 44.813", "In 6.247 6.248 44.813", "Al 2.082 6.248 44.814", "Al 6.247 2.083 44.814", "As 4.253 1.993 46.283", "As 0.089 6.158 46.283", "As 4.075 6.337 46.283", "As -0.090 2.172 46.283", "In -0.001 0.000 47.753", "In 4.164 4.165 47.753", "Al 4.164 0.000 47.753", "Al -0.001 4.165 47.753", "As 2.171 -0.089 49.223", "As 6.336 4.076 49.223", "As 6.158 0.090 49.223", "As 1.993 4.255 49.223", "In 2.082 2.083 50.692", "In 6.247 6.248 50.692", "Al 2.082 6.248 50.693", "Al 6.247 2.083 50.693", "As 4.253 1.993 52.163", "As 0.088 6.158 52.163", "As 4.075 6.337 52.163", "As -0.090 2.172 52.163", "In -0.001 0.000 53.631", "In 4.164 4.165 53.631", "Al 4.164 0.000 53.634", "Al -0.001 4.165 53.634", "As 2.170 -0.090 55.103", "As 6.334 4.075 55.103", "As 6.159 0.090 55.103", "As 1.994 4.255 55.103", "In 2.082 2.083 56.571", "In 6.247 6.248 56.571", "Al 2.082 6.248 56.575", "Al 6.247 2.083 56.575", "As 4.250 1.996 58.042", "As 0.085 6.160 58.042", "As 4.079 6.334 58.042", "As -0.086 2.170 58.042"], "doped": ["In -0.007 0.009 0.698", "In 4.158 4.174 0.698", "Ga 4.158 0.009 0.705", "Ga -0.007 4.174 0.705", "As 2.157 -0.075 2.179", "As 6.322 4.090 2.179", "As 6.159 0.093 2.179", "As 1.994 4.258 2.179", "In 2.076 2.092 3.655", "In 6.241 6.257 3.655", "Ga 2.076 6.257 3.657", "Ga 6.241 2.092 3.656", "As 4.241 2.009 5.133", "As 0.076 6.174 5.133", "As 4.076 6.340 5.133", "As -0.089 2.175 5.133", "In -0.006 0.010 6.611", "In 4.159 4.174 6.610", "Ga 4.159 0.010 6.611", "Ga -0.006 4.174 6.610", "As 2.159 -0.073 8.089", "As 6.324 4.092 8.088", "As 6.159 0.093 8.088", "As 1.994 4.257 8.088", "In 2.077 2.093 9.566", "In 6.242 6.257 9.565", "Ga 2.077 6.257 9.566", "Ga 6.242 2.092 9.565", "As 4.243 2.010 11.043", "As 0.077 6.174 11.043", "As 4.077 6.339 11.043", "As -0.088 2.176 11.043", "In -0.005 0.010 12.519", "In 4.161 4.175 12.522", "Ga 4.160 0.009 12.519", "Ga -0.005 4.175 12.522", "As 2.161 -0.073 13.996", "As 6.325 4.092 14.002", "As 6.160 0.092 13.997", "As 1.995 4.258 13.999", "In 2.079 2.091 15.473", "In 6.244 6.259 15.478", "Ga 2.078 6.258 15.475", "Ga 6.242 2.090 15.477", "As 4.242 2.005 16.955", "As 0.081 6.178 16.955", "As 4.077 6.342 16.954", "As -0.085 2.172 16.951", "In 0.002 0.013 18.437", "In 4.161 4.174 18.425", "Ga 4.158 0.007 18.438", "Ga -0.002 4.173 18.425", "As 2.162 -0.072 19.926", "As 6.328 4.090 19.897", "As 6.162 0.093 19.909", "As 1.996 4.256 19.903", "In 2.089 2.104 21.396", "In 6.249 6.251 21.376", "Ga 2.073 6.243 21.393", "Ga 6.244 2.096 21.380", "As 4.258 2.033 22.873", "As 0.069 6.147 22.872", "As 4.086 6.334 22.852", "As -0.089 2.176 22.858", "In 0.001 0.004 24.315", "In 4.191 4.197 24.371", "Ga 4.163 0.008 24.312", "Ga -0.021 4.149 24.369", "As 2.169 -0.078 25.774", "As 6.331 4.086 25.904", "As 6.163 0.083 25.782", "As 1.998 4.255 25.811", "In 2.110 2.075 27.261", "In 6.310 6.314 27.335", "Ga 2.099 6.267 27.262", "Ga 6.177 2.009 27.335", "As 4.174 1.776 28.845", "As 0.168 6.340 28.822", "As 4.092 6.275 28.715", "As -0.078 2.242 28.696", "In 0.120 0.212 30.352", "In 4.177 4.059 30.096", "Al 3.996 -0.271 30.418", "Al 0.010 4.246 30.142", "O 2.724 -0.643 31.588", "As 6.338 4.080 31.587", "As 6.149 0.065 31.618", "As 2.017 4.269 31.548", "In 1.875 1.982 32.832", "In 6.357 6.241 33.080", "Al 2.355 6.414 32.758", "Al 6.170 2.072 33.026", "As 4.082 1.918 34.353", "As 0.314 6.233 34.335", "As 4.137 6.325 34.460", "As -0.163 2.167 34.482", "In 0.011 -0.025 35.916", "In 4.102 4.107 35.845", "Al 4.147 -0.014 35.909", "Al 0.066 4.237 35.839", "As 2.171 -0.087 37.400", "As 6.336 4.081 37.273", "As 6.153 0.093 37.362", "As 1.990 4.258 37.389", "In 2.081 2.087 38.859", "In 6.218 6.228 38.806", "Al 2.076 6.251 38.859", "Al 6.264 2.107 38.805", "As 4.273 2.010 40.301", "As 0.059 6.153 40.301", "As 4.074 6.337 40.321", "As -0.099 2.182 40.314", "In -0.018 -0.001 41.777", "In 4.164 4.167 41.795", "Al 4.170 0.013 41.779", "Al -0.011 4.172 41.792", "As 2.164 -0.082 43.246", "As 6.331 4.082 43.274", "As 6.152 0.097 43.268", "As 1.986 4.260 43.262", "In 2.072 2.085 44.734", "In 6.241 6.256 44.744", "Al 2.077 6.258 44.733", "Al 6.241 2.088 44.745", "As 4.243 1.999 46.215", "As 0.086 6.168 46.215", "As 4.066 6.346 46.215", "As -0.094 2.178 46.218", "In -0.006 0.007 47.694", "In 4.155 4.172 47.690", "Al 4.156 0.008 47.693", "Al -0.005 4.174 47.691", "As 2.165 -0.081 49.172", "As 6.328 4.084 49.166", "As 6.151 0.097 49.169", "As 1.986 4.263 49.170", "In 2.075 2.091 50.646", "In 6.239 6.255 50.644", "Al 2.075 6.255 50.647", "Al 6.240 2.091 50.644", "As 4.247 2.002 52.122", "As 0.081 6.166 52.122", "As 4.069 6.345 52.123", "As -0.097 2.181 52.122", "In -0.008 0.009 53.597", "In 4.158 4.173 53.598", "Al 4.158 0.009 53.600", "Al -0.008 4.173 53.600", "As 2.163 -0.081 55.076", "As 6.328 4.084 55.077", "As 6.152 0.099 55.077", "As 1.987 4.264 55.076", "In 2.075 2.091 56.551", "In 6.240 6.256 56.552", "Al 2.075 6.256 56.555", "Al 6.240 2.091 56.555", "As 4.243 2.005 58.029", "As 0.079 6.170 58.029", "As 4.072 6.343 58.029", "As -0.093 2.178 58.029"]}, "run_times": ["r²SCAN relaxation in our DFT code, 32 runs (160 atoms): 369 to 1,089 s each on 16 vCPUs (AMD EPYC).", "search of the dopant's sites with the learned potential PET-MAD (160 atoms): 143 s on 16 vCPUs (Intel Xeon).", "r²SCAN single point in our DFT code, 17 runs (160 atoms): 237 to 533 s each on 32 vCPUs (AMD EPYC).", "r²SCAN relaxation in our DFT code, 2 runs (160 atoms): 465 to 540 s each on 32 vCPUs (AMD EPYC).", "r²SCAN single point in our DFT code, 2 runs (160 atoms): 629 to 1,172 s each on 60 vCPUs (Intel Xeon).", "HSE06 single point in our DFT code, 2 runs (160 atoms): 187 to 209 s each on 32 vCPUs (AMD EPYC).", "HSE06 single point in our DFT code, 6 runs (160 atoms): 300 to 702 s each on 60 vCPUs (Intel Xeon).", "r²SCAN single point in our DFT code, 8 runs (160 atoms): 124 to 288 s each on 16 vCPUs (AMD EPYC).", "r²SCAN band edges of a bulk crystal in our DFT code, 4 runs (8 atoms): 7 to 19 s each on 16 vCPUs (AMD EPYC).", "HSE06 band edges of a bulk crystal in our DFT code, 2 runs (8 atoms): 29 to 33 s each on 16 vCPUs (AMD EPYC)."]}